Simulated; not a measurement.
{"formula": "CaZn2Si2", "space_group": "I4/mmm", "property": "surface energy and work function", "of": {"face": "(1 0 1)", "termination": "half a plane of Ca, with Zn at 0.97 Å beneath it as cut"}, "method": {"name": "r²SCAN on a slab", "program": "dft", "known_error": "In our r²SCAN tests, work functions were 0.2 eV too low on average and up to 0.7 (37 faces of 16 crystals), and five elements' mean surface energies within 21% of measurement; compounds' are untested."}, "notes": ["The surface stress is rough: in our test on one face of a metal, it went from 0.8 to 1.9 N/m with the mesh and the thickness.", "The cut leaves half of one plane on each side, and a face that ends in a whole plane can have very different values.", "The cut breaks 17.4 Ca–Si (3.19 Å), 17.4 Ca–Zn (3.29 Å), 8.7 Zn–Si (2.50 Å) and 8.7 Zn–Zn (2.97 Å) bonds per nm², for the two new faces together.", "The slab is bare and stoichiometric. A learned potential (PET-OMat) chose its cut and starting positions, from which r²SCAN relaxed it. A reconstruction may have been missed, and no other thickness was tried."], "values": {"surface_energy_J_per_m2": 0.9, "work_function_eV": 2.86, "tensile_surface_stress_averaged_over_directions_N_per_m": 1.0, "outer_atoms_move_out_from_slab_middle_A": {"Ca": -0.34}}, "structure": {"cell": {"a": 4.204, "c": 10.121}, "sites": [["Ca", "2a", 0, 0, 0], ["Zn", "4d", 0, 0.5, 0.25], ["Si", "4e", 0, 0, 0.3844]], "relaxed_in": "r²SCAN", "starting_structure": "a calculated one from the Materials Project", "slab": {"atoms": 40, "thickness_A": 15.5, "surface_cell": {"a": 4.2, "b": 10.96, "gamma": 90.0}}}, "ground_state": {"method": "r²SCAN", "program": "dft", "energy_above_hull_meV_per_atom": 10, "magnetic_order": "none"}, "notes_on_the_results": {"notes": ["Another cut of this face gives 0.98 J/m², as the mean of its two sides."]}, "run_times": {"this_property": ["The learned potential PET-OMat, first guess at the structure, which DFT may not use (5 atoms): 9 s on 4 vCPUs (AMD EPYC).", "The learned potential PET-OMat, screening and relaxations of candidate slabs, 3 runs (at most 112 atoms): from 35 s (1 face) to 2.4 min (12 faces) on 16 vCPUs, summing to 3.8 min.", "r²SCAN relaxation in a fixed cell, 4 runs (cell with vacuum, 5 steps): from 31 s to 59 s (both of those: 30 atoms, 45 k-points) on 16 vCPUs (AMD EPYC), summing to 2.9 min.", "r²SCAN single point, 6 runs: from 16 s (10 atoms, 1,183 k-points) to 66 s (30 atoms, 91 k-points, cell with vacuum) on 16 vCPUs (AMD EPYC), summing to 3.8 min.", "r²SCAN single point, 2 runs (5 atoms): 45 s (2,873 k-points) and 64 s (2,275 k-points) on 4 vCPUs (AMD EPYC).", "Together these used 2.9 vCPU-hours.", "These runs were for 4 cuts of its faces together."]}}